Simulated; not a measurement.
{"formula": "Sc6SnAs2Te3", "space_group": "C2/m", "property": "orbital make-up of the electronic states", "method": {"name": "r²SCAN, with Löwdin's projections of the states", "program": "our DFT code", "known_error": "In our tests on 61 crystals, our DFT code and VASP agreed within 0.05 eV on a centre and 1 point on a share nine times in ten, but another choice of orbitals often changes a share by 10 to 60% of itself, and typically moves a centre by 0.1 eV, or by 0.3 for an early metal's d and 0.7 for a metal's p."}, "notes": ["Our DFT code projects the states on free atoms' orbitals, made orthogonal by Löwdin's method, and our own script averages over energy, so counts and shares are approximate.", "A shell's centre is the mean energy of the middle 80% of its filled states, over all its element's atoms, and its marks are the means around their 10% and 90% points. Its count includes its share of the bonds, so a formally empty shell has one too.", "Energies are from the Fermi level, and states are counted down to −17 eV. A shell may have gaps between its marks, so its centre is a mean and needn't be a level. Weight in a distant band can pull a mark far out, and the centre too.", "Densities of states are of both spins, and are converged to about 5%, except beside narrow peaks and in dips. Those at the Fermi level are averaged over about 0.1 eV, so beside a steep edge they take in its tail.", "The rest of the states lies in shells that aren't named, such as most elements' outer s, or in no orbital, as between the atoms. Most metals' empty p shells aren't projected on, so their neighbours' counts and shares take in part of that weight.", "The d shell of Sc is wide enough to take in part of the neighbours' states, so its weight in the filled states and at the Fermi level can be too high.", "These states are calculated without spin–orbit coupling, which would split Sn 5p and Te 5p."], "structure": {"cell": {"a": 17.795, "b": 4.038, "c": 8.212, "beta": 103.94}, "sites": [["Sc", "4i", 0.1659, 0, 0.1108], ["Sc", "4i", 0.1757, 0, 0.5666], ["Sc", "4i", 0.4904, 0, 0.752], ["Sn", "2a", 0, 0, 0], ["As", "4i", 0.332, 0, 0.6626], ["Te", "2c", 0, 0, 0.5], ["Te", "4i", 0.335, 0, 0.1666]], "relaxed_in": "r²SCAN", "starting_structure": "a calculated one from the Alexandria database"}, "values": {"filled_shells": {"Sc 3d": {"electrons_per_atom": 1.8, "centre_eV": -2.72, "lower_mark_eV": null, "upper_mark_eV": -0.4}, "Sn 5s": {"electrons_per_atom": 1.4, "centre_eV": -7.66, "lower_mark_eV": -8.2, "upper_mark_eV": -5.6}, "Sn 5p": {"electrons_per_atom": 3.4, "centre_eV": -2.01, "lower_mark_eV": -4.5, "upper_mark_eV": -1.0}, "As 4s": {"electrons_per_atom": 1.6, "centre_eV": -11.5, "lower_mark_eV": -11.8, "upper_mark_eV": -10.8}, "As 4p": {"electrons_per_atom": 4.1, "centre_eV": -3.42, "lower_mark_eV": -5.0, "upper_mark_eV": -2.4}, "Te 5s": {"electrons_per_atom": 1.7, "centre_eV": -12.39, "lower_mark_eV": -12.9, "upper_mark_eV": -11.3}, "Te 5p": {"electrons_per_atom": 4.7, "centre_eV": -4.01, "lower_mark_eV": -5.4, "upper_mark_eV": -2.5}}, "states_at_the_fermi_level_per_eV_per_atom": 0.44, "mean_states_per_eV_per_atom_in_ranges_from_the_fermi_level": {"−1.5 to 0 eV": 0.27, "−0.3 to 0 eV": 0.33, "0 to 0.3 eV": 0.45, "0 to 1.5 eV": 0.97}, "shares_at_the_fermi_level_percent": {"Sc 3d": 85, "Te 5p": 4, "Sn 5p": 3, "As 4p": 2, "the rest": 5}, "states_at_the_fermi_level_per_eV_per_atom_of_its_element": {"Sc 3d": 0.74, "Sn 5s": 0.004, "Sn 5p": 0.17, "As 4s": 0.003, "As 4p": 0.046, "Te 5s": 0.002, "Te 5p": 0.078}}, "ground_state": {"method": "r²SCAN", "program": "our DFT code", "energy_above_hull_meV_per_atom": 45, "magnetic_order": "none"}, "notes_on_the_results": {"notes": ["Part of Sc 3d lies far down, among the s bands, which pull its lower mark down to −7.1 eV, so that isn't given as a value.", "Within 1.5 eV of the Fermi level the density of states, per eV and atom and averaged over about 0.1 eV, is highest (2.31) at the upper end of that range. Within 1.5 eV of the Fermi level it is lowest (0.16) at −0.55 eV."]}, "run_times": {"this_property": ["Our DFT code, r²SCAN single point with density of states (12 atoms, 405 k-points, 2,601-point k-mesh for the density of states): 1.9 min on 16 vCPUs (AMD EPYC)."]}}